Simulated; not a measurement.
{"formula": "NiF3", "space_group": "R-3", "property": "relaxed structure and formation energy", "method": {"name": "r²SCAN+U (U = 2.4 eV on Ni)", "program": "dft", "known_error": "On oxides and halides with a U in our tests, it missed measured formation enthalpies by 0.03 eV per atom and volumes by 1% on average. Its competing phases and elements may have used any of our builds. Put on one zero, their energies agreed within 0.13 meV per atom in nine of ten, but about one magnetic run in fifty ended in another state."}, "notes": ["A learned potential took the relaxation's first steps, and DFT finished it. No distortion of lower symmetry was looked for, except any that an order of spins or orbitals brings, so the crystal may be unstable against one.", "The hull is built from a list of measured and predicted phases of these elements, in the same method. Most of those were relaxed by a learned potential and then loosely by DFT, which in a few left the potential's cell as it was.", "The energies of the metals with a U, and of O₂, F₂ and Cl₂, each have a shift that is fitted to measured formation enthalpies.", "In our tests on fluorides of Cr and Co, the method favoured the metal's higher valence by about 0.2 eV per metal atom, which bears on the energy above the hull.", "A label such as Ni1 counts that element's sites, in the structure's order.", "The formation energy is relative to Ni's fitted energy and F₂'s fitted energy.", "In our tests on five chlorides and bromides, the gap in r²SCAN with a U was up to 1.5 eV too narrow. We have tested no fluoride, whose gap may be several eV too narrow.", "r²SCAN+U can choose the wrong magnetic order, or give one to a crystal that really has none."], "values": {"formation_energy_eV_per_atom": -1.849, "energy_above_hull_meV_per_atom": 0, "band_gap_eV": 1.4, "gap_is_direct": false, "least_direct_gap_eV": 1.59, "density_g_per_cm3": 4.48, "volume_Å3_per_atom": 10.72, "magnetic_order": "ferromagnetic", "kind_of_order_is_decided_in_this_method": true, "net_moment_μB_per_formula_unit": 1.0, "dimensions_of_bonding": 3, "is_polar": false, "nearest_neighbours_Å": {"Ni–F": 1.79}, "neighbours": {"Ni1": "6 F at 1.97 Å [NiF₆ octahedron]", "Ni2": "6 F at 1.79 Å [NiF₆ octahedron]", "F": "2 Ni at 1.79 and 1.97 Å (138° apart)"}, "shortest_distances_of_other_pairs_Å": {"Ni–Ni": 3.51}, "lowest_mixture_of_other_formulas": [{"formula": "Ni2F7", "space_group": "P2_1", "share_of_atoms": 0.75, "formation_energy_eV_per_atom": -1.57, "structure_is_by_analogy": true}, {"formula": "NiF2", "space_group": "P4_2/mnm", "share_of_atoms": 0.25, "formation_energy_eV_per_atom": -2.309, "structure_is_from": "the Materials Project"}], "energy_above_that_mixture_meV_per_atom": -94}, "structure": {"cell": {"a": 4.781, "c": 12.999}, "sites": [["Ni", "3a", 0, 0, 0], ["Ni", "3b", 0, 0, 0.5], ["F", "18f", 0.0211, 0.3692, 0.2462]], "relaxed_in": "r²SCAN+U (U = 2.4 eV on Ni)", "before_relaxation": {"source": "a calculated one from the Materials Project", "space_group": "R-3", "cell": {"a": 4.753, "c": 12.965}, "sites": [["Ni", "3a", 0, 0, 0], ["Ni", "3b", 0, 0, 0.5], ["F", "18f", 0.0134, 0.3665, 0.2474]]}}, "notes_on_the_results": {"notes": ["Through its 6 F, each Ni shares corners with 6 Ni (Ni–F–Ni 138°).", "Another structure of this formula, one from the Materials Project in space group R-3c, lies 24 meV per atom above the crystal.", "The relaxed crystal is itself among the listed phases, one from the Materials Project, and the Materials Project or the COD lists a sample in its space group.", "Occupations of the d shells' natural orbitals, out of 1 for each spin, with U = 2.4 eV on Ni: Ni1, majority 1.00 × 3, 0.96 × 2 and minority 1.00, 0.98 × 2, 0.11 × 2; Ni2, majority 1.00 × 3, 0.52 × 2 and minority 1.00 × 3, 0.42 × 2.", "The band gap runs from the top of the valence bands at the zone-boundary point k = (0, 0.5, 1) in the minority spin to the bottom of the conduction bands at a point near k = (0.38, −0.29, 0.85) in the other. At their nearest, the two edges' k-points lie 0.29 Å⁻¹ apart. The least direct gap within one spin lies at the zone-boundary point k = (0.5, 0, 0.5). Here k is in the reciprocal axes of the conventional cell."]}, "run_times": {"relaxation_and_ground_state": ["r²SCAN+U single point, 10 runs: from 5 s (8 atoms, 100 k-points, light settings) to 21 s (8 atoms, 8×8×8 k-mesh, spin-polarised) on 4 vCPUs (AMD EPYC), summing to 2.0 min.", "r²SCAN+U single point, 5 runs (spin-polarised): from 7 s (16 atoms, 64 k-points, light settings) to 52 s (32 atoms, 128 k-points) on 16 vCPUs (AMD EPYC), summing to 1.9 min.", "r²SCAN+U search for the lowest filling of the orbitals, 2 runs (8 atoms, 3×3×3 k-mesh, spin-polarised, light settings): 41 to 44 s each on 4 vCPUs (AMD EPYC).", "r²SCAN+U single point, 4 runs (8 atoms, 100 k-points, spin-polarised): 37 to 42 s each on 4 vCPUs (AMD EPYC), summing to 2.5 min.", "r²SCAN+U relaxation (8 atoms, 100 k-points, spin-polarised, 9 steps): 22 s on 4 vCPUs (AMD EPYC).", "r²SCAN+U relaxation, 2 runs (spin-polarised, 6 steps): 16 s (16 atoms, 60 k-points) and 36 s (32 atoms, 40 k-points) on 16 vCPUs (AMD EPYC).", "r²SCAN+U single point with band energies, 2 runs (8 atoms, 8×8×8 k-mesh, spin-polarised): 10 s (bands at 146 k-points) and 10 s (bands at 74 k-points) on 16 vCPUs (AMD EPYC).", "r²SCAN+U single point with band energies (8 atoms, 8×8×8 k-mesh, bands at 15 k-points, spin-polarised): 21 s on 4 vCPUs (AMD EPYC).", "Together these used 77 vCPU-minutes."]}}